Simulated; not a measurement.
{"material": "Al on 3C-SiC(001)", "family": "contacts to silicon carbide", "design": {"semiconductor": "3C-SiC", "face": "(001)", "contact": "Al"}, "name": "Al on 3C-SiC(001)", "semiconductor": "3C-SiC", "semiconductor_face": "(001)", "contact": "Al", "contact_structure": "fcc", "contact_space_group": "Fm-3m", "spin": "none, so any magnetic order is left out", "terminating_element": null, "segregated_element": null, "method": "Periodic cells of alternating semiconductor and contact, each with two interfaces and its own orientation of the contact, which takes the strain. The learned potential PET-MAD chose each cell's endings and arrangement. Our DFT code then relaxed all but the semiconductor's middle in r²SCAN (PAW, 480 eV). A barrier joins r²SCAN's Fermi level to the bulk's HSE06 band edges through the electrostatic potential in that middle, with spin–orbit coupling in the valence edge. It and the interface energy are means of the cell's two interfaces. The interface energy is against the bulk semiconductor and the strained contact, whose strain energy is the learned potential's, at the chemical potentials given, and against the pure element for any added atoms. A relaxation has settled once its forces are under 0.12 eV/Å and the next step promises under 0.03 eV, or once they are under 0.35 eV/Å and two steps have gained under 0.03 eV.", "check_against_measurements": {"summary": "This method failed its comparison with measurements on such contacts. Against 8 published barriers of cleanly laid or reacted contacts on bare 6H-SiC, it was 0.39 eV off (root mean square), and 0.18 eV too high on average. Seven more, on oxygen-covered 3C-SiC, were 0.71 eV too low. Over all 15, the difference between two contacts was 0.51 eV off, which is worse than the 0.41 eV of predicting none, and had the right sign in only 12 of 23 pairs that differ by 0.2 eV or more. Most compounds, and interface energies, are unchecked. The calculated gaps are 0.11 to 0.14 eV under the measured ones in Hara's thesis (Kyoto University). So these values are this method's, and aren't known to be a real contact's.", "properties": {}}, "notes": ["every interface is clean and at 0 K; the search lets the outer 3 to 4 Å of each crystal mix, which for a reactive metal can take up most or all of the contact, as that may be only 11 Å thick", "the search is short and can miss the lowest arrangement, and the barriers have no image lowering or band bending", "the k-mesh is shifted to leave out the zone's centre, so states at a band's very edge aren't sampled; a negative barrier means that the Fermi level lies in the band, and its size is rough", "VASP supplied the band edges' small steps from the k-mesh to the true extrema, and the spin–orbit shift"], "electron_barrier_eV": 0.81, "hole_barrier_eV": 1.41, "hse06_band_gap_eV": 2.22, "interface_energy_J_per_m2": 1.96, "values_are": "means over the cells", "cells_without_a_result": 0, "barrier_standard_error_eV": 0.38, "barrier_standard_error_is": "from the difference between a cell's two interfaces", "chemical_potentials_against_the_elements_eV": {"Si": -0.36, "C": -0.36, "Al": 0.0}, "cells": [{"contact_face": "(100)", "contact_strains_percent": [-2.5, -2.5], "area_angstrom2": 37.9, "formula": "C40Al33Si40", "electron_barrier_eV": 0.9, "hole_barrier_eV": 1.32, "interface_energy_J_per_m2": 1.91, "rough_electron_barriers_at_the_semiconductors_upper_and_lower_faces_from_the_field_in_its_middle_eV": [1.62, 0.18], "k_mesh": [4, 4, 1], "largest_force_eV_per_angstrom": 0.05, "relaxation_settled": true, "thickest_mixed_layer_angstrom": 0.0, "contact_atoms": 33, "contact_atoms_over_3.6_angstrom_from_the_semiconductors": 23, "structure_from_the_learned_potential": {"lattice_angstrom": [[6.157, 0.0, 0.0], [0.0, 6.157, 0.0], [-2.663, 2.355, 36.585]], "species": ["Al", "Al", "Al", "Al", "Al", "Al", "Al", "Al", "Al", "Si", "Si", "Si", "Si", "C", "C", "C", "C", "Si", "Si", "Si", "Si", "C", "C", "C", "C", "Si", "Si", "Si", "Si", "C", "C", "C", "C", "Si", "Si", "Si", "Si", "C", "C", "C", "C", "Si", "Si", "Si", "Si", "C", "C", "C", "C", "Si", "Si", "Si", "Si", "C", "C", "C", "C", "Si", "Si", "Si", "Si", "C", "C", "C", "C", "Si", "Si", "Si", "Si", "C", "C", "C", "C", "Si", "Si", "Si", "Si", "C", "C", "C", "C", "Si", "Si", "Si", "Si", "C", "C", "C", "C", "Al", "Al", "Al", "Al", "Al", "Al", "Al", "Al", "Al", "Al", "Al", "Al", "Al", "Al", "Al", "Al", "Al", "Al", "Al", "Al", "Al", "Al", "Al", "Al"], "cartesian_positions_angstrom": [[1.829, 0.971, -14.582], [3.051, 4.65, -14.585], [4.27, 2.171, -14.579], [0.612, 3.397, -14.525], [5.492, 5.903, -14.518], [4.832, 4.039, -12.657], [1.276, 5.24, -12.644], [6.147, 1.569, -12.539], [3.083, 1.501, -12.264], [1.377, 1.56, -10.34], [4.78, 1.527, -10.337], [1.875, 4.649, -10.317], [4.272, 4.597, -10.314], [1.526, 3.1, -9.269], [4.63, 6.144, -9.268], [4.607, 3.065, -9.256], [1.548, 0.024, -9.254], [6.15, 3.097, -8.179], [0.007, 6.146, -8.179], [3.07, 3.062, -8.166], [3.086, 0.026, -8.165], [-0.0, 1.543, -7.098], [3.078, 4.622, -7.093], [-0.0, 4.621, -7.08], [3.078, 1.544, -7.068], [1.54, 4.619, -5.989], [4.617, 4.621, -5.99], [1.534, 1.539, -5.988], [4.623, 1.544, -5.988], [1.538, 0.0, -4.902], [1.539, 3.079, -4.903], [4.618, 0.003, -4.903], [4.618, 3.082, -4.902], [3.079, 3.079, -3.81], [3.079, 0.0, -3.81], [6.157, 3.079, -3.81], [6.157, 0.0, -3.81], [3.079, 4.618, -2.721], [3.079, 1.539, -2.721], [6.157, 4.618, -2.721], [6.157, 1.539, -2.721], [4.618, 1.539, -1.633], [4.618, 4.618, -1.633], [1.539, 1.539, -1.633], [1.539, 4.618, -1.633], [4.618, 3.079, -0.544], [4.618, 0.0, -0.544], [1.539, 3.079, -0.544], [1.539, 0.0, -0.544], [0.0, 0.0, 0.544], [0.0, 3.079, 0.544], [3.079, 0.0, 0.544], [3.079, 3.079, 0.544], [0.0, 1.539, 1.633], [0.0, 4.618, 1.633], [3.079, 1.539, 1.633], [3.079, 4.618, 1.633], [1.539, 4.618, 2.721], [1.539, 1.539, 2.721], [4.618, 4.618, 2.721], [4.618, 1.539, 2.721], [1.539, 0.0, 3.81], [1.539, 3.079, 3.81], [4.618, 0.0, 3.81], [4.618, 3.079, 3.81], [3.078, 3.078, 4.907], [3.078, -0.002, 4.907], [6.158, 3.077, 4.908], [6.158, -0.003, 4.907], [3.077, 1.539, 5.986], [6.158, 1.536, 5.986], [0.001, 4.615, 5.991], [3.078, 4.617, 5.991], [4.618, 1.536, 7.086], [1.54, 1.535, 7.09], [4.618, 4.615, 7.093], [1.54, 4.614, 7.098], [4.619, 0.002, 8.165], [4.615, 3.072, 8.165], [1.538, 3.068, 8.173], [1.542, 0.001, 8.174], [6.154, 0.015, 9.283], [3.083, 3.054, 9.286], [6.151, 3.08, 9.283], [3.086, 6.145, 9.287], [6.149, 4.632, 10.323], [3.08, 4.594, 10.33], [3.104, 1.517, 10.362], [6.139, 1.553, 10.36], [1.532, 4.628, 11.456], [1.543, 1.548, 11.478], [4.617, 4.582, 11.48], [4.622, 1.507, 11.591], [5.256, 3.246, 13.759], [4.116, 5.846, 13.789], [0.44, 0.796, 13.824], [2.797, 2.094, 13.844], [1.609, 4.511, 14.001], [3.488, 3.923, 15.848], [0.976, 2.672, 15.875], [4.693, 1.465, 15.854], [2.247, 0.234, 15.874], [5.901, 5.156, 15.851], [1.613, 4.536, 17.934], [5.318, 3.303, 17.924], [2.847, 2.088, 17.911], [0.387, 0.83, 17.915], [4.08, 5.77, 17.925], [5.94, 5.17, 19.991], [3.465, 3.921, 19.965], [0.99, 2.674, 19.994], [4.677, 1.466, 19.973], [2.257, 0.228, 19.974]]}, "structure_relaxed_in_r2scan": {"lattice_angstrom": [[6.157, 0.0, 0.0], [0.0, 6.157, 0.0], [-2.542, 2.386, 36.923]], "species": ["Al", "Al", "Al", "Al", "Al", "Al", "Al", "Al", "Al", "Si", "Si", "Si", "Si", "C", "C", "C", "C", "Si", "Si", "Si", "Si", "C", "C", "C", "C", "Si", "Si", "Si", "Si", "C", "C", "C", "C", "Si", "Si", "Si", "Si", "C", "C", "C", "C", "Si", "Si", "Si", "Si", "C", "C", "C", "C", "Si", "Si", "Si", "Si", "C", "C", "C", "C", "Si", "Si", "Si", "Si", "C", "C", "C", "C", "Si", "Si", "Si", "Si", "C", "C", "C", "C", "Si", "Si", "Si", "Si", "C", "C", "C", "C", "Si", "Si", "Si", "Si", "C", "C", "C", "C", "Al", "Al", "Al", "Al", "Al", "Al", "Al", "Al", "Al", "Al", "Al", "Al", "Al", "Al", "Al", "Al", "Al", "Al", "Al", "Al", "Al", "Al", "Al", "Al"], "cartesian_positions_angstrom": [[1.813, 0.89, -14.643], [3.033, 4.575, -14.669], [4.286, 2.115, -14.677], [0.604, 3.308, -14.528], [5.485, 5.824, -14.568], [4.794, 4.048, -12.682], [1.283, 5.106, -12.666], [6.147, 1.522, -12.511], [3.042, 1.638, -12.367], [1.458, 1.549, -10.358], [4.68, 1.522, -10.366], [1.866, 4.64, -10.333], [4.295, 4.592, -10.335], [1.531, 3.083, -9.289], [4.627, 6.146, -9.293], [4.61, 3.052, -9.275], [1.551, 0.022, -9.272], [6.152, 3.088, -8.193], [0.006, 6.148, -8.194], [3.073, 3.055, -8.173], [3.087, 0.022, -8.172], [0.002, 1.539, -7.105], [3.08, 4.617, -7.106], [0.001, 4.618, -7.099], [3.08, 1.538, -7.073], [1.54, 4.616, -5.998], [4.619, 4.618, -5.998], [1.535, 1.537, -5.992], [4.625, 1.54, -5.992], [1.538, -0.003, -4.909], [1.538, 3.078, -4.909], [4.619, -0.001, -4.909], [4.62, 3.08, -4.909], [3.079, 3.079, -3.81], [3.079, 0.0, -3.81], [6.157, 3.079, -3.81], [6.157, 0.0, -3.81], [3.079, 4.618, -2.721], [3.079, 1.539, -2.721], [6.157, 4.618, -2.721], [6.157, 1.539, -2.721], [4.618, 1.539, -1.633], [4.618, 4.618, -1.633], [1.539, 1.539, -1.633], [1.539, 4.618, -1.633], [4.618, 3.079, -0.544], [4.618, 0.0, -0.544], [1.539, 3.079, -0.544], [1.539, 0.0, -0.544], [0.0, 0.0, 0.544], [0.0, 3.079, 0.544], [3.079, 0.0, 0.544], [3.079, 3.079, 0.544], [0.0, 1.539, 1.633], [0.0, 4.618, 1.633], [3.079, 1.539, 1.633], [3.079, 4.618, 1.633], [1.539, 4.618, 2.721], [1.539, 1.539, 2.721], [4.618, 4.618, 2.721], [4.618, 1.539, 2.721], [1.539, 0.0, 3.81], [1.539, 3.079, 3.81], [4.618, 0.0, 3.81], [4.618, 3.079, 3.81], [3.077, 3.08, 4.908], [3.077, 0.002, 4.909], [6.156, 3.08, 4.91], [6.156, 0.0, 4.91], [3.074, 1.542, 5.991], [6.154, 1.54, 5.994], [-0.002, 4.618, 5.998], [3.073, 4.62, 5.994], [4.611, 1.542, 7.091], [1.536, 1.54, 7.094], [4.611, 4.622, 7.094], [1.537, 4.62, 7.101], [4.61, 0.006, 8.175], [4.61, 3.08, 8.175], [1.536, 3.075, 8.183], [1.54, 0.007, 8.183], [6.147, 0.017, 9.278], [3.077, 3.069, 9.292], [6.146, 3.086, 9.281], [3.079, 6.157, 9.294], [6.144, 4.635, 10.323], [3.075, 4.609, 10.345], [3.098, 1.531, 10.374], [6.136, 1.552, 10.35], [1.518, 4.687, 11.439], [1.529, 1.605, 11.46], [4.619, 4.584, 11.463], [4.631, 1.524, 11.569], [5.33, 3.221, 13.709], [4.161, 5.794, 13.789], [0.508, 0.748, 13.767], [2.883, 2.062, 13.821], [1.661, 4.453, 13.974], [3.556, 3.874, 15.95], [1.068, 2.637, 15.998], [4.758, 1.432, 15.979], [2.307, 0.176, 15.997], [5.967, 5.12, 15.961], [1.688, 4.5, 18.049], [5.384, 3.268, 18.049], [2.924, 2.048, 18.035], [0.458, 0.791, 18.037], [4.15, 5.728, 18.061], [6.02, 5.122, 20.139], [3.55, 3.892, 20.104], [1.076, 2.649, 20.139], [4.767, 1.415, 20.133], [2.335, 0.194, 20.12]]}}, {"contact_face": "(110)", "contact_strains_percent": [3.5, -2.5], "area_angstrom2": 56.9, "formula": "C54Al43Si56", "electron_barrier_eV": 0.73, "hole_barrier_eV": 1.49, "interface_energy_J_per_m2": 2.01, "rough_electron_barriers_at_the_semiconductors_upper_and_lower_faces_from_the_field_in_its_middle_eV": [0.48, 0.98], "k_mesh": [4, 4, 1], "largest_force_eV_per_angstrom": 0.116, "relaxation_settled": true, "thickest_mixed_layer_angstrom": 0.0, "contact_atoms": 43, "contact_atoms_over_3.6_angstrom_from_the_semiconductors": 27, "structure_from_the_learned_potential": {"lattice_angstrom": [[3.079, 6.157, 0.0], [-6.157, 6.157, 0.0], [0.593, 0.132, 33.562]], "species": ["Al", "Al", "Al", "Al", "Al", "Al", "Al", "Al", "Al", "Al", "Al", "Al", "Al", "Si", "Si", "Si", "C", "C", "C", "C", "C", "C", "Si", "Si", "Si", "Si", "Si", "Si", "C", "C", "C", "C", "C", "C", "Si", "Si", "Si", "Si", "Si", "Si", "C", "C", "C", "C", "C", "C", "Si", "Si", "Si", "Si", "Si", "Si", "C", "C", "C", "C", "C", "C", "Si", "Si", "Si", "Si", "Si", "Si", "C", "C", "C", "C", "C", "C", "Si", "Si", "Si", "Si", "Si", "Si", "C", "C", "C", "C", "C", "C", "Si", "Si", "Si", "Si", "Si", "Si", "C", "C", "C", "C", "C", "C", "Si", "Si", "Si", "Si", "Si", "Si", "C", "C", "C", "C", "C", "C", "Si", "Si", "Si", "Si", "Si", "Si", "C", "C", "C", "C", "C", "C", "Si", "Si", "Si", "Si", "Si", "Al", "Al", "Al", "Al", "Al", "Al", "Al", "Al", "Al", "Al", "Al", "Al", "Al", "Al", "Al", "Al", "Al", "Al", "Al", "Al", "Al", "Al", "Al", "Al", "Al", "Al", "Al", "Al", "Al", "Al"], "cartesian_positions_angstrom": [[-1.589, 4.035, -14.04], [1.034, 5.428, -14.008], [-1.142, 8.951, -13.854], [-5.65, 6.646, -13.883], [-1.173, 6.42, -12.726], [1.136, 7.832, -12.639], [-3.068, 10.46, -12.552], [-3.521, 5.094, -12.524], [-3.56, 7.814, -12.562], [0.394, 3.322, -12.417], [-1.525, 4.62, -10.485], [-1.699, 7.7, -10.43], [1.598, 4.583, -10.372], [-1.618, 10.81, -10.337], [-1.191, 1.548, -10.281], [-4.856, 7.723, -10.292], [-1.537, 9.29, -9.291], [1.537, 6.19, -9.263], [-1.518, 3.059, -9.267], [-1.555, 6.158, -9.264], [-4.642, 6.164, -9.247], [-4.608, 9.19, -9.187], [-0.022, 6.177, -8.215], [-3.066, 3.08, -8.214], [-3.063, 6.152, -8.19], [-3.068, 9.229, -8.166], [0.001, 3.097, -8.152], [3.055, 6.152, -8.148], [-0.008, 7.707, -7.094], [-3.079, 4.612, -7.092], [0.001, 4.643, -7.08], [-3.069, 7.688, -7.078], [-3.078, 10.769, -7.068], [-0.006, 1.542, -7.063], [-1.54, 4.624, -5.997], [-1.535, 7.695, -5.993], [1.529, 7.701, -5.993], [-4.614, 7.696, -5.991], [-4.611, 4.615, -5.992], [1.534, 4.623, -5.987], [-1.541, 3.084, -4.899], [-1.539, 6.158, -4.896], [-1.539, 9.235, -4.897], [-4.616, 6.156, -4.898], [1.539, 3.08, -4.898], [1.536, 6.162, -4.896], [3.079, 6.157, -3.81], [0.0, 3.079, -3.81], [0.0, 6.157, -3.81], [0.0, 9.236, -3.81], [-3.079, 6.157, -3.81], [-3.079, 9.236, -3.81], [0.0, 1.539, -2.721], [0.0, 4.618, -2.721], [0.0, 7.696, -2.721], [-3.079, 4.618, -2.721], [-3.079, 7.696, -2.721], [-3.079, 10.775, -2.721], [-1.539, 10.775, -1.633], [-4.618, 7.696, -1.633], [1.539, 4.618, -1.633], [1.539, 7.696, -1.633], [-1.539, 4.618, -1.633], [-1.539, 7.696, -1.633], [-4.618, 6.157, -0.544], [1.539, 3.079, -0.544], [1.539, 6.157, -0.544], [-1.539, 3.079, -0.544], [-1.539, 6.157, -0.544], [-1.539, 9.236, -0.544], [0.0, 9.236, 0.544], [-3.079, 6.157, 0.544], [-3.079, 9.236, 0.544], [3.079, 6.157, 0.544], [0.0, 3.079, 0.544], [0.0, 6.157, 0.544], [-3.079, 4.618, 1.633], [-3.079, 7.696, 1.633], [-3.079, 10.775, 1.633], [0.0, 1.539, 1.633], [0.0, 4.618, 1.633], [0.0, 7.696, 1.633], [1.539, 7.696, 2.721], [-1.539, 4.618, 2.721], [-1.539, 7.696, 2.721], [-1.539, 10.775, 2.721], [-4.618, 7.696, 2.721], [1.539, 4.618, 2.721], [-1.539, 3.079, 3.81], [-1.539, 6.157, 3.81], [-1.539, 9.236, 3.81], [-4.618, 6.157, 3.81], [1.539, 3.079, 3.81], [1.539, 6.157, 3.81], [3.076, 6.163, 4.898], [0.0, 3.072, 4.907], [0.002, 6.158, 4.898], [0.004, 9.224, 4.902], [-3.076, 6.162, 4.895], [-3.082, 9.231, 4.9], [-3.066, 4.618, 5.968], [-3.095, 10.781, 5.977], [0.006, 4.622, 5.984], [-3.079, 7.695, 6.001], [0.004, 7.68, 6.007], [-0.004, 1.534, 6.014], [-4.617, 4.62, 7.022], [-1.527, 4.638, 7.067], [1.528, 4.632, 7.089], [-4.612, 7.688, 7.1], [-1.538, 7.679, 7.106], [1.533, 7.662, 7.122], [-1.537, 9.255, 8.116], [-1.537, 3.075, 8.141], [-4.607, 6.135, 8.152], [-1.566, 6.158, 8.181], [-4.611, 9.246, 8.176], [1.55, 6.138, 8.24], [-3.082, 3.432, 9.159], [-3.046, 11.989, 9.202], [-0.014, 3.074, 9.232], [-3.081, 5.875, 9.24], [-3.041, 9.467, 9.231], [-0.046, 5.987, 9.437], [0.452, 1.346, 11.04], [-2.927, 7.766, 11.109], [-0.753, 4.106, 11.36], [-0.429, 9.084, 11.474], [-2.662, 10.881, 11.666], [-0.563, 6.572, 12.329], [-3.112, 5.391, 12.506], [1.503, 3.174, 12.644], [-1.372, 1.821, 12.794], [-5.186, 6.728, 13.844], [-2.652, 7.914, 13.902], [1.618, 5.524, 13.955], [-0.842, 4.283, 14.038], [-0.3, 9.228, 14.163], [-0.56, 6.725, 15.323], [-2.434, 10.447, 15.345], [-1.172, 1.807, 15.455], [-3.044, 5.53, 15.342], [1.307, 3.007, 15.363], [-0.26, 9.201, 16.919], [-5.166, 6.736, 16.789], [-0.855, 4.246, 16.795], [-2.726, 7.981, 16.812], [1.573, 5.499, 16.774], [-3.039, 5.515, 18.165], [1.333, 3.023, 18.267], [-0.607, 6.725, 18.135], [-2.433, 10.453, 18.146], [-1.156, 1.774, 18.18]]}, "structure_relaxed_in_r2scan": {"lattice_angstrom": [[3.079, 6.157, 0.0], [-6.157, 6.157, 0.0], [0.615, 0.049, 33.519]], "species": ["Al", "Al", "Al", "Al", "Al", "Al", "Al", "Al", "Al", "Al", "Al", "Al", "Al", "Si", "Si", "Si", "C", "C", "C", "C", "C", "C", "Si", "Si", "Si", "Si", "Si", "Si", "C", "C", "C", "C", "C", "C", "Si", "Si", "Si", "Si", "Si", "Si", "C", "C", "C", "C", "C", "C", "Si", "Si", "Si", "Si", "Si", "Si", "C", "C", "C", "C", "C", "C", "Si", "Si", "Si", "Si", "Si", "Si", "C", "C", "C", "C", "C", "C", "Si", "Si", "Si", "Si", "Si", "Si", "C", "C", "C", "C", "C", "C", "Si", "Si", "Si", "Si", "Si", "Si", "C", "C", "C", "C", "C", "C", "Si", "Si", "Si", "Si", "Si", "Si", "C", "C", "C", "C", "C", "C", "Si", "Si", "Si", "Si", "Si", "Si", "C", "C", "C", "C", "C", "C", "Si", "Si", "Si", "Si", "Si", "Al", "Al", "Al", "Al", "Al", "Al", "Al", "Al", "Al", "Al", "Al", "Al", "Al", "Al", "Al", "Al", "Al", "Al", "Al", "Al", "Al", "Al", "Al", "Al", "Al", "Al", "Al", "Al", "Al", "Al"], "cartesian_positions_angstrom": [[-1.562, 4.09, -14.049], [1.027, 5.49, -14.006], [-1.114, 8.97, -13.93], [-5.671, 6.72, -13.92], [-1.191, 6.487, -12.763], [1.105, 7.894, -12.626], [-3.056, 10.485, -12.546], [-3.5, 5.057, -12.473], [-3.562, 7.804, -12.473], [0.418, 3.319, -12.439], [-1.524, 4.604, -10.453], [-1.678, 7.691, -10.408], [1.621, 4.581, -10.338], [-1.668, 10.797, -10.308], [-1.199, 1.542, -10.279], [-4.861, 7.709, -10.256], [-1.538, 9.278, -9.282], [1.543, 6.188, -9.256], [-1.516, 3.05, -9.261], [-1.551, 6.148, -9.262], [-4.639, 6.151, -9.236], [-4.611, 9.187, -9.177], [-0.018, 6.172, -8.206], [-3.064, 3.072, -8.203], [-3.06, 6.142, -8.181], [-3.07, 9.22, -8.156], [-0.001, 3.097, -8.141], [3.056, 6.145, -8.134], [-0.006, 7.701, -7.092], [-3.077, 4.606, -7.089], [0.001, 4.639, -7.076], [-3.071, 7.681, -7.075], [-3.079, 10.762, -7.064], [-0.005, 1.539, -7.061], [-1.54, 4.622, -5.992], [-1.535, 7.692, -5.991], [1.53, 7.697, -5.989], [-4.615, 7.693, -5.987], [-4.611, 4.611, -5.989], [1.535, 4.618, -5.984], [-1.54, 3.081, -4.899], [-1.539, 6.156, -4.896], [-1.539, 9.232, -4.898], [-4.615, 6.153, -4.898], [1.538, 3.077, -4.897], [1.537, 6.158, -4.896], [3.079, 6.157, -3.81], [0.0, 3.079, -3.81], [0.0, 6.157, -3.81], [0.0, 9.236, -3.81], [-3.079, 6.157, -3.81], [-3.079, 9.236, -3.81], [0.0, 1.539, -2.721], [0.0, 4.618, -2.721], [0.0, 7.696, -2.721], [-3.079, 4.618, -2.721], [-3.079, 7.696, -2.721], [-3.079, 10.775, -2.721], [-1.539, 10.775, -1.633], [-4.618, 7.696, -1.633], [1.539, 4.618, -1.633], [1.539, 7.696, -1.633], [-1.539, 4.618, -1.633], [-1.539, 7.696, -1.633], [-4.618, 6.157, -0.544], [1.539, 3.079, -0.544], [1.539, 6.157, -0.544], [-1.539, 3.079, -0.544], [-1.539, 6.157, -0.544], [-1.539, 9.236, -0.544], [0.0, 9.236, 0.544], [-3.079, 6.157, 0.544], [-3.079, 9.236, 0.544], [3.079, 6.157, 0.544], [0.0, 3.079, 0.544], [0.0, 6.157, 0.544], [-3.079, 4.618, 1.633], [-3.079, 7.696, 1.633], [-3.079, 10.775, 1.633], [0.0, 1.539, 1.633], [0.0, 4.618, 1.633], [0.0, 7.696, 1.633], [1.539, 7.696, 2.721], [-1.539, 4.618, 2.721], [-1.539, 7.696, 2.721], [-1.539, 10.775, 2.721], [-4.618, 7.696, 2.721], [1.539, 4.618, 2.721], [-1.539, 3.079, 3.81], [-1.539, 6.157, 3.81], [-1.539, 9.236, 3.81], [-4.618, 6.157, 3.81], [1.539, 3.079, 3.81], [1.539, 6.157, 3.81], [3.074, 6.167, 4.895], [-0.002, 3.073, 4.902], [0.0, 6.163, 4.895], [0.004, 9.226, 4.899], [-3.076, 6.166, 4.894], [-3.083, 9.233, 4.897], [-3.067, 4.619, 5.966], [-3.096, 10.783, 5.972], [0.004, 4.623, 5.978], [-3.078, 7.701, 6.003], [-0.001, 7.686, 6.007], [-0.008, 1.539, 6.014], [-4.619, 4.625, 7.012], [-1.526, 4.642, 7.059], [1.525, 4.638, 7.075], [-4.615, 7.691, 7.094], [-1.538, 7.689, 7.108], [1.525, 7.669, 7.118], [-1.541, 9.271, 8.125], [-1.546, 3.082, 8.143], [-4.618, 6.133, 8.139], [-1.56, 6.16, 8.17], [-4.61, 9.256, 8.174], [1.545, 6.135, 8.235], [-3.085, 3.444, 9.175], [-3.049, 12.032, 9.211], [-0.015, 3.068, 9.211], [-3.085, 5.903, 9.212], [-3.048, 9.458, 9.238], [-0.05, 6.013, 9.432], [0.422, 1.348, 11.04], [-2.94, 7.72, 11.087], [-0.695, 4.102, 11.344], [-0.476, 9.078, 11.479], [-2.662, 10.931, 11.683], [-0.601, 6.559, 12.339], [-3.124, 5.37, 12.613], [1.533, 3.158, 12.673], [-1.388, 1.818, 12.784], [-5.201, 6.718, 13.872], [-2.632, 7.88, 13.926], [1.605, 5.532, 13.943], [-0.826, 4.285, 14.012], [-0.272, 9.21, 14.158], [-0.539, 6.703, 15.285], [-2.417, 10.451, 15.337], [-1.158, 1.809, 15.4], [-3.02, 5.497, 15.371], [1.337, 2.998, 15.342], [-0.224, 9.183, 16.895], [-5.146, 6.725, 16.781], [-0.839, 4.238, 16.763], [-2.718, 7.956, 16.815], [1.592, 5.507, 16.786], [-3.0, 5.485, 18.155], [1.333, 3.038, 18.245], [-0.574, 6.696, 18.08], [-2.435, 10.433, 18.116], [-1.12, 1.782, 18.168]]}}], "notes_on_the_results": {"notes": ["the chemical potentials given are in the middle of the range that the two crystals allow; the search could add or remove atoms at those, as if from a reservoir, and the interface energy includes what that gained; had the two crystals been their only source, with pure elements left over, the same cells would give about 2.0 J/m², or less if those elements reacted in turn"]}, "run_times": ["structure search with the learned potential PET-MAD, 2 runs (113 to 153 atoms): 635 to 892 s each on 16 vCPUs (AMD EPYC).", "r²SCAN relaxation in our DFT code, 2 runs (113 to 153 atoms): 54 to 69 s each on 16 vCPUs (AMD EPYC, Intel Xeon).", "r²SCAN single point in our DFT code (113 atoms): 144 s on 16 vCPUs (Intel Xeon).", "r²SCAN single point in our DFT code (153 atoms): 79 s on 16 vCPUs (Intel Xeon)."]}